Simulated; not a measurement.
{"formula": "TiSn3O8", "space_group": "Immm", "property": "electronic permittivity and Born charges", "method": {"name": "HSE06 perturbation theory, with the ions held, on the structure from r²SCAN", "program": "dft", "known_error": "In our tests of HSE06 on 19 crystals without moments, the electronic permittivity was typically 2% from the measured one, and at worst 35% too low."}, "notes": ["The indices and the reflectance, at normal incidence, hold well below the gap and above the vibrations, and the polarisability is by Clausius and Mossotti's relation. A single permittivity is a mean over directions, and the single index and the reflectance follow from the mean electronic permittivity. The principal indices are listed lowest first, and the birefringence is their spread.", "Tensors have x along a and y in the plane of a and b, and a Born tensor is that of the atom at its site's listed position, with a row for each direction of the field. An element's sites are numbered in the structure's order.", "The structure's stability wasn't tested in HSE06.", "The values leave out spin–orbit coupling.", "The remaining notes are on the crystal's structure and ground state.", "The gap in r²SCAN is typically 20 to 30% too narrow, by our tests."], "structure": {"cell": {"a": 6.291, "b": 6.669, "c": 6.681}, "sites": [["Ti", "2a", 0, 0, 0], ["Sn", "2b", 0, 0.5, 0.5], ["Sn", "4f", 0.2492, 0.5, 0], ["O", "4g", 0, 0.2997, 0], ["O", "4h", 0, 0.1964, 0.5], ["O", "8m", 0.2392, 0, 0.1906]], "relaxed_in": "r²SCAN", "starting_structure": "an ordered model of a disordered alloy, made by putting other elements into a structure from the Materials Project or the Crystallography Open Database and relaxing it with the learned potential PET-OMat"}, "values": {"electronic_permittivity": 4.34, "refractive_index": 2.08, "principal_refractive_indices": [2.018, 2.06, 2.172], "birefringence": 0.154, "reflectance_below_the_gap": 0.124, "electronic_polarisability_Å3_per_formula_unit": 17.6, "electronic_permittivity_tensor": [[4.72, 0, 0], [0, 4.24, 0], [0, 0, 4.07]], "born_charges_e": [{"site": "Ti", "mean": 5.74, "tensor": [[6.45, 0, 0], [0, 5.97, 0], [0, 0, 4.81]]}, {"site": "Sn1", "mean": 4.35, "tensor": [[5.31, 0, 0], [0, 4.55, 0], [0, 0, 3.18]]}, {"site": "Sn2", "mean": 4.55, "tensor": [[4.52, 0, 0], [0, 4.18, 0], [0, 0, 4.97]]}, {"site": "O1", "mean": -2.53, "tensor": [[-2.27, 0, 0], [0, -3.92, 0], [0, 0, -1.38]]}, {"site": "O2", "mean": -2.14, "tensor": [[-2.24, 0, 0], [0, -2.8, 0], [0, 0, -1.37]]}, {"site": "O3", "mean": -2.47, "tensor": [[-2.94, 0, -0.66], [0, -1.36, 0], [-0.59, 0, -3.1]]}]}, "ground_state": {"method": "r²SCAN", "program": "dft", "energy_above_hull_meV_per_atom": 28, "magnetic_order": "none"}, "run_times": {"this_property": ["HSE06 single point (12 atoms, 3×3×3 k-mesh): 9 s on 16 vCPUs (AMD EPYC).", "HSE06 DFPT permittivity and Born charges with their ground state (12 atoms, 3×3×3 k-mesh, 4×4×4 k-mesh for the field's response in a reduced basis, 3×3×3 k-mesh for the exact exchange in that response): 13 min on 16 vCPUs (Intel Xeon).", "Together these used 3.5 vCPU-hours."]}}